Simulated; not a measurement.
{"formula": "Rb2U2PuTe6", "space_group": "C2/m", "property": "magnetic ground state among collinear orders", "method": {"name": "r²SCAN+rVV10", "program": "dft", "known_error": "On compounds of Ce, Yb and the actinides in our tests, it told rightly whether a magnet has a net moment or is an antiferromagnet in 29 of 41, and gave moments to 30 of 43 that have no magnetic order."}, "notes": ["The moments are spins alone, and a site's is that within a sphere whose radius is about 0.4 of its atom's shortest bond.", "A label such as Te1 counts that element's sites, in the structure's order.", "The values with spin–orbit coupling rest on a further run, with no atom moved and the spins started along c. All the others leave it out. A small change in an actinide's spin doesn't show that the coupling matters little.", "A partly filled 5f shell has several states in r²SCAN, and a calculation can end in one that is up to 0.1 eV per atom above the lowest, with another gap and another ranking of the magnetic orders.", "The moments on uranium and plutonium are the spins alone, without the orbital moment, which opposes the spin and is usually as large or larger. The real moments on uranium and plutonium, and their order, may be quite different, or they may vanish. With five 5f electrons plutonium's real moment is about 1 μB at most, and with six it is zero, so a larger spin here doesn't mean a larger real moment."], "caution": "Some of these results are doubtful; see the notes after them.", "structure": {"cell": {"a": 7.878, "b": 13.459, "c": 8.931, "beta": 106.79}, "sites": [["Rb", "4g", 0, 0.1655, 0], ["U", "4h", 0, 0.3326, 0.5], ["Pu", "2c", 0, 0, 0.5], ["Te", "4i", 0.2731, 0, 0.2988], ["Te", "8j", 0.2353, 0.1677, 0.7036]], "relaxed_in": "r²SCAN+rVV10", "starting_structure": "a calculated one from the Alexandria database"}, "values": {"magnetic_order": "antiferromagnetic", "net_moment_μB_per_formula_unit": 0.0, "site_moments_μB": {"U": [2.48, -2.48], "Pu": [4.97, -4.97], "Te1": [0.09, -0.09], "Te2": [0.08, -0.08]}, "with_spin_orbit": {"sizes_of_spin_moments_μB": {"U": 2.35, "Pu": 4.8}}, "without_it_on_the_same_k_points": {"sizes_of_spin_moments_μB": {"U": 2.48, "Pu": 4.97}}}, "ground_state": {"method": "r²SCAN+rVV10", "program": "dft", "energy_above_hull_meV_per_atom": 26}, "notes_on_the_results": {"notes": ["By their coarse meshes of k-points, the list's energies can be several meV off.", "Spins are parallel out to 7.88 Å, and opposed in all of the Pu–Pu pairs at 8.93 Å and in 4/5 of the U–U pairs at 8.94 Å. The spins form alternating (001) layers, 8.6 Å apart.", "This is the lowest state found from 13 collinear starts. The list's distances and energies, per U or Pu atom, are from rougher runs with fewer k-points, on the structure relaxed from parallel spins. With the full k-points, this state lies 51 meV per U or Pu atom below the state that parallel spins led to. Some spins of a parallel start turned over by themselves, so there is no relaxed parallel state to compare with. Relaxing the crystal in its magnetic order failed or led to another order, so its structure is not its own minimum. The list leaves out further states, from +6.5 up.", "The ground state's band edges weren't searched for again with spin–orbit coupling, so its gap with that may be too wide.", "In r²SCAN+rVV10, a gap as narrow as this crystal's is often half the real one, or less."]}}